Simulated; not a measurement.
{"formula": "RbNaLiBi", "space_group": "R3m", "property": "Bader charges", "method": {"name": "r²SCAN+rVV10, with Bader's analysis of the density", "program": "our DFT code", "known_error": "In our tests on over 100 crystals, our DFT code's and VASP's mean charges of an element differed by 0.01 e in the median, and by about 0.3 e at most, in perchlorates, where our DFT code's match a calculation with all the electrons."}, "notes": ["A Bader charge is not an oxidation state: in a salt it's usually smaller, and in an alloy it also counts how the atoms share the space.", "Our own script averages the atoms' charges, and gives any maximum of the density on a bond between two like atoms of a non-metal or metalloid to those atoms.", "The values leave out spin–orbit coupling.", "The remaining notes are on the crystal's structure and ground state.", "Without spin–orbit coupling, the gap in r²SCAN+rVV10 of a compound of Pb, Bi or Po can be far wider than the real one, as it is in PbTe and Bi₂Te₃."], "structure": {"cell": {"a": 5.139, "c": 19.258}, "sites": [["Rb", "3a", 0, 0, 0], ["Na", "3a", 0, 0, 0.1849], ["Li", "3a", 0, 0, 0.4663], ["Bi", "3a", 0, 0, 0.7968]], "relaxed_in": "r²SCAN+rVV10", "starting_structure": "a calculated one from the Alexandria database"}, "values": {"mean_charges_e": {"Rb": 0.7, "Na": 0.75, "Li": 0.86, "Bi": -2.3}, "mean_basin_volumes_Å3": {"Rb": 38.1, "Na": 14.0, "Li": 5.0, "Bi": 88.2}}, "ground_state": {"method": "r²SCAN+rVV10", "program": "our DFT code", "energy_above_hull_meV_per_atom": 56, "magnetic_order": "none"}, "run_times": {"this_property": ["Our DFT code, r²SCAN+rVV10 single point with Bader charges (4 atoms, 1,568 k-points): 47 s on 4 vCPUs (Intel Xeon)."]}}